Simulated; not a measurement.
{"material": "amorphous Hf₇₆La₁₆Si₈ oxynitride with 44% N", "nominal_atomic_percent": {"Hf": 29.53, "La": 6.22, "N": 26.9, "O": 34.24, "Si": 3.11}, "how_its_cells_were_made": "The learned potential PET-MAD-S 1.6 cooled 6 melts of about 100 atoms (starting temperature 4300 to 4500 K) at 94 to 99 K/ps, with its pressure corrected to DFT's, to 45% of their starting temperature, and then to 300 K in a few ps. VASP, in r²SCAN+rVV10 without spin, then relaxed each glass's atoms and volume at 0 K. Springs kept the hot anions from pairing. So fast a quench leaves more disorder than a real glass has, and the composition may really crystallise or unmix.", "cell": "Number 3 of 6. One cell's values scatter about the glass's.", "atoms_in_the_cell": {"Hf": 31, "La": 6, "N": 28, "O": 35, "Si": 3}, "structure": {"method": "A learned potential's quench, last relaxed in r²SCAN+rVV10 by our DFT code.", "cubic_cell_side_angstrom": 11.375, "positions_angstrom": {"Hf": [[3.94, 3.6, 0.67], [7.37, 7.66, 10.95], [6.87, 3.86, 10.12], [5.91, 0.94, 8.25], [8.14, 10.86, 10.4], [0.94, 2.96, 1.4], [6.68, 8.49, 7.59], [1.39, 4.98, 10.47], [1.69, 7.41, 8.15], [9.59, 5.32, 1.34], [10.28, 2.3, 9.04], [6.5, 3.56, 2.27], [11.09, 8.06, 0.06], [2.73, 10.99, 1.09], [8.19, 10.49, 2.3], [10.59, 2.7, 4.89], [9.84, 9.41, 8.36], [11.06, 11.21, 0.13], [4.24, 3.64, 7.89], [0.86, 9.73, 6.31], [4.53, 6.26, 9.87], [4.43, 6.83, 1.83], [5.6, 0.85, 0.75], [3.63, 10.79, 4.84], [9.04, 0.59, 6.56], [0.45, 0.23, 3.42], [9.11, 1.96, 1.66], [2.32, 1.42, 9.8], [1.32, 8.78, 2.79], [1.21, 4.05, 7.43], [6.82, 1.08, 4.44]], "La": [[0.81, 5.6, 3.27], [4.1, 3.36, 4.39], [4.5, 9.6, 9.86], [7.41, 3.8, 6.46], [9.63, 5.8, 8.99], [9.29, 8.39, 5.07]], "N": [[7.29, 0.93, 2.17], [0.16, 9.73, 4.22], [6.86, 5.88, 9.95], [7.58, 9.0, 9.45], [10.12, 9.69, 10.59], [7.36, 9.88, 3.97], [0.04, 4.0, 9.16], [0.4, 8.95, 8.22], [0.33, 4.38, 5.43], [5.06, 4.98, 2.1], [9.25, 6.95, 0.05], [2.46, 10.71, 3.15], [6.25, 2.98, 8.36], [2.68, 5.13, 8.49], [0.74, 1.42, 5.1], [1.11, 9.59, 0.92], [2.09, 3.13, 11.02], [7.05, 1.03, 6.47], [10.06, 10.18, 6.47], [9.89, 2.39, 6.96], [6.71, 3.09, 4.24], [2.39, 11.18, 6.43], [9.37, 1.1, 11.23], [6.3, 0.38, 10.23], [0.11, 4.77, 0.84], [2.83, 2.88, 6.43], [8.28, 3.77, 1.16], [10.8, 2.47, 2.8]], "O": [[9.03, 1.14, 4.55], [6.87, 7.88, 5.57], [0.31, 1.08, 10.07], [5.23, 7.58, 0.03], [5.65, 10.22, 7.8], [4.65, 10.42, 0.93], [9.82, 5.49, 3.23], [1.14, 1.85, 7.92], [3.08, 7.78, 9.57], [3.68, 1.4, 0.23], [4.67, 4.22, 10.03], [0.23, 6.03, 7.42], [0.43, 6.81, 10.03], [8.84, 7.9, 7.47], [8.77, 3.63, 9.41], [2.7, 7.25, 2.82], [3.21, 5.71, 0.18], [5.79, 7.72, 3.02], [9.28, 5.42, 6.43], [4.81, 2.31, 2.26], [5.95, 2.88, 0.28], [2.41, 3.72, 2.45], [8.97, 0.1, 8.62], [2.14, 8.2, 6.38], [5.29, 7.45, 8.36], [7.55, 9.59, 0.7], [10.1, 11.17, 2.14], [5.1, 4.41, 6.31], [11.29, 7.5, 2.04], [11.14, 7.0, 5.07], [4.78, 9.25, 4.89], [4.78, 0.96, 4.64], [2.58, 10.89, 10.32], [1.13, 0.9, 1.39], [3.97, 1.56, 8.56]], "Si": [[6.17, 8.66, 4.3], [1.85, 1.43, 6.45], [10.81, 5.72, 5.99]]}}, "density": {"method": "The volume that VASP's r²SCAN+rVV10 gave after the learned potential's quench.", "known_error": "It was 4% from the measured density (root mean square) in 45 oxide glasses and dense films.", "g_per_cm3": 8.35}, "thermal_conductivity": {"method": "Calculated by the harmonic theory of Allen and Feldman, in r²SCAN+rVV10 without spin, by our plane-wave PAW DFT code. That relaxed the cell's atoms again at its volume, to 0.003 eV/Å, and found its force constants by perturbation theory, at 500 eV and Γ. They were interpolated to 4×4×4 wavevectors, with the long-ranged forces of the Born charges. A mode's diffusivity sums its couplings to the others by the heat flux, and we gave that sum's delta function a Gaussian's standard deviation of 1.1 meV, which is four spacings of the lower half of the modes. The modes have Bose–Einstein statistics, and the structure is frozen at every temperature. Anharmonicity, the long free paths of sound waves, any electrons' heat and a film's interfaces are left out.", "known_error": "It usually reads low, and it failed its check on films. For about 55 bulk oxide glasses at room temperature, it gave a median 0.8 of the measured value, and 0.65 to 1.1 for eight in ten. About a quarter of those were measured as diffusivities, which we multiplied by our own heat capacities. For 19 oxide and nitride films the median was 0.8 too, but that range was 0.5 to 1.6, and it predicted the changes between one laboratory's films no better than assuming none. In–Zn and In–Ga–Zn oxides read 0.45 to 0.75, and no oxide of Hf or Zr could be checked. Other temperatures are nearly unchecked, and the cold values can be much lower still, as Si₃N₄'s was at 100 K.", "at_300_k_w_per_m_k": 0.657, "along_x_y_and_z_at_300_k_w_per_m_k": [0.701, 0.656, 0.615], "by_temperature_w_per_m_k": {"100 K": 0.355, "150 K": 0.467, "200 K": 0.551, "250 K": 0.613, "300 K": 0.657, "400 K": 0.713, "500 K": 0.744, "600 K": 0.763}}, "dielectric_response": {"method": "Perturbation theory in r²SCAN+rVV10 by our DFT code, on a shifted 2×2×2 mesh, with the ions' part from the harmonic modes at Γ. One soft mode can dominate that part in a cell.", "known_error": "These weren't themselves checked against measurements. In 356 oxide cells both constants were a median 2% above those of a method in VASP, whose static constant erred by about 25% against measured oxides. That one was 1.6 to 1.8 times too high for five of nine films with much La or Zr, and only 0.4 to 0.6 of the four highest measured constants, those of Nb₂O₅, SrTa₂O₆, LaLuO₃ and a bismuth borate.", "electronic_dielectric_constant": 5.17, "static_dielectric_constant": 18.3, "mean_born_charges_e": {"Hf": 4.51, "La": 4.09, "N": -3.11, "O": -2.51, "Si": 3.52}}, "run_times": ["r²SCAN+rVV10 relaxation, perturbation theory with a field and Allen–Feldman sums in our DFT code (103 atoms): 1,162 s on 16 vCPUs (AMD EPYC)."]}